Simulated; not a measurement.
{"formula": "SrLa2HfO6", "space_group": "R3", "property": "phonon spectrum", "method": {"name": "harmonic phonons by finite displacements in r²SCAN", "program": "The DFT code for the forces and phonopy 4.13 for the interpolation, with our own scripts for the force constants and sums", "known_error": "In our tests of r²SCAN on insulators without moments, the highest optical frequency at Γ, without any longitudinal shift, was typically 1.3% from the measured one (91 crystals) and the entropy at 298 K 1.2% (62), with nine in ten within about 6 and 4%, but one soft polar mode was 30% too low."}, "notes": ["The force constants are from frozen waves at 4 distinct wavevectors, on a superlattice that is at least 12 Å across.", "The LO–TO splitting is from Born charges and ε∞ found by perturbation theory with r²SCAN.", "The optical frequencies at Γ are without the shift of the longitudinal modes.", "The sums over the modes are given whether or not the crystal survives to each temperature, and leave out anharmonicity and thermal expansion.", "An instability between the calculated wavevectors could be missed, as could a weak one to a uniform strain.", "The Debye temperature is that of a Debye spectrum with the same mean frequency, and can lie far from the usual one, which rests on the sound waves.", "The dispersion's lines are in the reciprocal axes of the conventional cell, and run from Γ up to the wave that doubles the primitive cell. A point with * is interpolated, which is least sure for the lowest branches, and can make a real mode imaginary. At ζ = 0 the longitudinal modes have their shift for that direction.", "Wavevectors q are in the reciprocal axes of the conventional cell.", "The values leave out spin–orbit coupling.", "The remaining notes are on the crystal's structure and ground state.", "The gap in r²SCAN is typically 20 to 30% too narrow, by our tests."], "values": {"has_imaginary_modes": false, "highest_frequency_cm-1": 647, "optical_frequencies_at_gamma_cm-1": [106, 134, 134, 150, 155, 155, 177, 184, 184, 224, 224, 253, 253, 254, 301, 305, 305, 318, 387, 387, 419, 447, 447, 467, 467, 528, 637], "highest_longitudinal_frequency_at_gamma_cm-1": 639, "frequencies_at_zone_boundary_cm-1": {"q = (1/2, 0, 1/2)": [48, 68, 79, 84, 99, 105, 152, 155, 164, 171, 181, 189, 195, 224, 238, 248, 273, 301, 314, 321, 355, 378, 405, 442, 458, 460, 514, 525, 563, 645], "q = (0, 1/2, 1)": [61, 76, 80, 87, 98, 116, 127, 134, 141, 167, 187, 188, 208, 227, 253, 268, 278, 287, 310, 333, 366, 380, 416, 436, 447, 454, 495, 528, 554, 645], "q = (0, 0, 3/2)": [64, 78, 78, 88, 88, 93, 152, 171, 171, 172, 185, 185, 209, 209, 254, 262, 262, 318, 328, 328, 378, 378, 418, 444, 444, 466, 466, 526, 553, 642]}, "dispersion_cm-1": {"(ζ, 0, 0)": {"ζ = 0": [0, 0, 0, 106, 134, 135, 150, 155, 159, 177, 184, 189, 224, 226, 253, 254, 266, 301, 305, 318, 376, 387, 419, 440, 447, 460, 467, 528, 598, 637], "ζ = 3/4*": [58, 63, 74, 92, 100, 113, 136, 152, 163, 173, 184, 192, 206, 221, 251, 261, 280, 294, 315, 337, 355, 384, 417, 442, 446, 458, 486, 526, 560, 642], "ζ = 3/2": [61, 76, 80, 87, 98, 116, 127, 134, 141, 167, 187, 188, 208, 227, 253, 268, 278, 287, 310, 333, 366, 380, 416, 436, 447, 454, 495, 528, 554, 645]}, "(ζ, ζ, 0)": {"ζ = 0": [0, 0, 0, 106, 134, 135, 150, 155, 159, 177, 184, 189, 224, 226, 253, 254, 266, 301, 305, 318, 376, 387, 419, 440, 447, 460, 467, 528, 598, 637], "ζ = 1/3*": [62, 67, 74, 90, 95, 98, 125, 143, 166, 178, 183, 194, 204, 215, 249, 270, 274, 294, 314, 341, 350, 373, 408, 424, 452, 459, 513, 535, 551, 646], "ζ = 1/2": [61, 76, 80, 87, 98, 116, 127, 134, 141, 167, 187, 188, 208, 227, 253, 268, 278, 287, 310, 333, 366, 380, 416, 436, 447, 454, 495, 528, 554, 645]}, "(0, 0, ζ)": {"ζ = 0": [0, 0, 0, 108, 134, 134, 154, 155, 155, 184, 184, 200, 224, 224, 253, 253, 297, 305, 305, 312, 375, 387, 387, 447, 447, 467, 467, 528, 558, 639], "ζ = 3/4*": [45, 47, 64, 99, 111, 116, 144, 162, 171, 180, 187, 189, 208, 224, 252, 264, 271, 312, 314, 318, 384, 384, 399, 443, 447, 467, 467, 526, 556, 641], "ζ = 3/2": [64, 78, 78, 88, 88, 93, 152, 171, 171, 172, 185, 185, 209, 209, 254, 262, 262, 318, 328, 328, 378, 378, 418, 444, 444, 466, 466, 526, 553, 642]}}, "density_of_states": {"bin_width_cm-1": 40, "percent_of_modes": [1, 9, 10, 9, 12, 6, 9, 7, 5, 5, 6, 8, 3, 5, 2, 0, 3]}, "mean_frequency_cm-1": 279, "mean_frequency_by_element_cm-1": {"Sr": 157, "La": 132, "Hf": 157, "O": 368}, "debye_temperature_of_the_mean_frequency_K": 535, "widest_gap_cm-1": 39, "branch_groups": [{"branches": 14, "range_cm-1": [0, 228], "kinetic_energy_percent": {"La": 40, "O": 21, "Sr": 20, "Hf": 18}}, {"branches": 14, "range_cm-1": [238, 536], "kinetic_energy_percent": {"O": 94}}, {"branches": 1, "range_cm-1": [550, 598], "kinetic_energy_percent": {"O": 93}}, {"branches": 1, "range_cm-1": [637, 647], "kinetic_energy_percent": {"O": 99}}], "zero_point_energy_meV_per_atom": 51.9, "vibrational_free_energy_meV_per_atom": {"50 K": 51, "100 K": 49, "200 K": 36, "298 K": 15, "600 K": -90, "1000 K": -285}, "vibrational_entropy_J_per_K_mol_atoms": {"50 K": 2.3, "100 K": 7.3, "200 K": 17.0, "298 K": 24.8, "600 K": 40.6, "1000 K": 52.9}, "isochoric_heat_capacity_J_per_K_mol_atoms": {"50 K": 4.5, "100 K": 10.4, "200 K": 17.7, "298 K": 20.9, "600 K": 23.8, "1000 K": 24.5}, "isochoric_specific_heat_at_298_K_J_per_g_K": 0.327, "mean_on_site_force_constant_N_per_m": {"Sr": 150, "La": 188, "Hf": 356, "O": 145}, "rms_displacement_along_one_axis_at_298_K_Å": {"Sr": 0.082, "La": 0.08, "Hf": 0.067, "O": 0.094}, "rms_displacement_along_one_axis_at_0_K_Å": {"Sr": 0.039, "La": 0.034, "Hf": 0.029, "O": 0.06}, "rms_displacement_by_axis_at_298_K_Å": {"Sr": {"c": 0.089, "perpendicular to c": 0.078}, "La": {"c": 0.088, "perpendicular to c": 0.075}, "Hf": {"c": 0.074, "perpendicular to c": 0.063}, "O": {"c": 0.102, "perpendicular to c": 0.09}}}, "structure": {"cell": {"a": 6.019, "c": 15.192}, "sites": [["Sr", "3a", 0, 0, 0], ["La", "3a", 0, 0, 0.228], ["La", "3a", 0, 0, 0.7294], ["Hf", "3a", 0, 0, 0.5098], ["O", "9b", 0.0538, 0.3409, 0.1129], ["O", "9b", 0.0648, 0.6626, 0.2699]], "relaxed_in": "r²SCAN", "starting_structure": "a calculated one from the Alexandria database"}, "ground_state": {"method": "r²SCAN", "program": "dft", "energy_above_hull_meV_per_atom": 75, "magnetic_order": "none"}, "notes_on_the_results": {"notes": ["The zone's boundary is listed only where a wave doubles the cell. The softest mode there has 41% of its kinetic energy on La, 25% on O, 18% on Hf and 16% on Sr. O moves furthest."]}, "run_times": {"this_property": ["r²SCAN single point, 93 runs: from 10 s (10 atoms, 4×4×4 k-mesh) to 35 s (20 atoms, 32 k-points) on 4 vCPUs (AMD EPYC), summing to 35 min.", "r²SCAN DFPT permittivity and Born charges with their ground state (10 atoms, 4×4×4 k-mesh, further k-points of its own for the field's response): 11 s on 16 vCPUs (AMD EPYC).", "phonopy, phonon spectrum and thermal properties from given force constants (10 atoms): 5 s on 4 vCPUs (AMD EPYC).", "phonopy, phonon density of states from given force constants (10 atoms): 2 s on 4 vCPUs (AMD EPYC).", "phonopy, phonon dispersion from given force constants (10 atoms): 1 s on 4 vCPUs (AMD EPYC).", "Together these used 2.4 vCPU-hours."]}}